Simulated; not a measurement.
{"formula": "La2Ni16Al", "space_group": "R3m", "property": "electric field gradients and quadrupole couplings", "method": {"name": "r²SCAN", "program": "our DFT code", "known_error": "In our tests on 74 crystals, none a known magnet or with a U, 83 quadrupole couplings lay typically 10% from the measured ones, but small ones can be far off, and in four salts with nearly degenerate d orbitals Fe's Mössbauer splittings were mostly 1.6 to 3 times too large."}, "notes": ["The gradients are for atoms at rest. Vzz is the tensor's principal value of largest size. A coupling is the size of eQVzz/h, for the isotope's tabulated quadrupole moment Q (Stone, IAEA, INDC(NDS)-0833, 2021). A site's number counts its element's sites in the structure's order.", "The gradients are those of the magnetic state, whose order, uneven filling of the orbitals or slight distortion can give a site a gradient or an asymmetry that the structure's symmetry forbids. Where it makes a site's atoms differ, the largest is given. An NQR line leaves out the hyperfine field of that order, which would split it.", "The remaining notes are on the crystal's structure and ground state.", "r²SCAN can give a metal moments that are too large, or that the real one lacks, and can choose the wrong order."], "caution": "Some of these results are doubtful; see the notes after them.", "values": {"sites": {"La1": {"Vzz_1e21_V_per_m2": 7.88, "asymmetry": 0.0, "isotope": "139La", "quadrupole_coupling_size_MHz": 39.3, "highest_NQR_line_MHz": 8.41}, "La2": {"Vzz_1e21_V_per_m2": 7.59, "asymmetry": 0.0, "isotope": "139La", "quadrupole_coupling_size_MHz": 37.8, "highest_NQR_line_MHz": 8.1}, "Ni1": {"Vzz_1e21_V_per_m2": 1.86, "asymmetry": 0.0, "isotope": "61Ni", "quadrupole_coupling_size_MHz": 7.27, "highest_NQR_line_MHz": 3.63}, "Ni2": {"Vzz_1e21_V_per_m2": -2.11, "asymmetry": 0.61, "isotope": "61Ni", "quadrupole_coupling_size_MHz": 8.27, "highest_NQR_line_MHz": 4.38}, "Ni3": {"Vzz_1e21_V_per_m2": 1.19, "asymmetry": 0.26, "isotope": "61Ni", "quadrupole_coupling_size_MHz": 4.66, "highest_NQR_line_MHz": 2.35}, "Ni4": {"Vzz_1e21_V_per_m2": -2.0, "asymmetry": 0.95, "isotope": "61Ni", "quadrupole_coupling_size_MHz": 7.85, "highest_NQR_line_MHz": 4.48}, "Ni5": {"Vzz_1e21_V_per_m2": 1.46, "asymmetry": 0.5, "isotope": "61Ni", "quadrupole_coupling_size_MHz": 5.72, "highest_NQR_line_MHz": 2.98}, "Al": {"Vzz_1e21_V_per_m2": 0.11, "asymmetry": 0.0, "Vzz_axis": "along c (towards a neighbouring Ni)", "isotope": "27Al", "quadrupole_coupling_size_MHz": 0.401, "highest_NQR_line_MHz": 0.12}}}, "structure": {"cell": {"a": 8.343, "c": 12.158}, "sites": [["La", "3a", 0, 0, 0], ["La", "3a", 0, 0, 0.3106], ["Ni", "3a", 0, 0, 0.5517], ["Ni", "9b", 0.1629, 0.8371, 0.8276], ["Ni", "9b", 0.1679, 0.8321, 0.4851], ["Ni", "9b", 0.1694, 0.8306, 0.1413], ["Ni", "18c", 0.0443, 0.3774, 0.3173], ["Al", "3a", 0, 0, 0.7411]], "relaxed_in": "r²SCAN", "starting_structure": "a calculated one from the Alexandria database"}, "ground_state": {"method": "r²SCAN", "program": "our DFT code", "energy_above_hull_meV_per_atom": 39, "magnetic_order": "ferromagnetic"}, "notes_on_the_results": {"notes": ["By Löwdin's projections, Al's p orbital along the axis of Vzz holds 0.81 electrons, and the two across it 0.89 each on average. These counts move charge from anions to cations, so they compare only between sites with like neighbours, and to about 0.03 electron. In our tests an imbalance of under 0.2 electron followed the gradient poorly.", "The gradient at Ni1, Ni2, Ni3, Ni4 and Ni5 is less sure than the known error says. In our repeats of gradients over 0.3 × 10²¹ V/m² that passed our other checks, our DFT code's and VASP's sizes differed by over a quarter at 17 of 48 sites of Ni and 12 of 44 of Ir, against 4% of all others.", "At La1, La2, Ni1, Ni2, Ni3, Ni4 and Ni5, a coarser mesh of k-points may change the gradient by up to a quarter, or by 0.04 × 10²¹ V/m² where it is small.", "Where the asymmetry is near 1, Vzz's sign and axis say little."]}, "run_times": {"this_property": ["Our DFT code, r²SCAN single point with electric field gradients, 2 runs (19 atoms, spin-polarised): 3.0 min (400 k-points) and 5.3 min (864 k-points) on 16 vCPUs (Intel Xeon).", "Our DFT code, r²SCAN single point (19 atoms, 400 k-points, spin-polarised): 98 s on 16 vCPUs (AMD EPYC).", "Together these used 2.7 vCPU-hours."]}}